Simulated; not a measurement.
{"formula": "C5H4ClN2O2Rh", "space_group": "P2_1/c", "property": "orbital make-up of the electronic states", "method": {"name": "r²SCAN+rVV10, with Löwdin's projections of the states", "program": "our DFT code", "known_error": "In our tests on 61 crystals, our DFT code and VASP agreed within 0.05 eV on a centre and 1 point on a share nine times in ten, but another choice of orbitals often changes a share by 10 to 60% of itself, and typically moves a centre by 0.1 eV, or by 0.3 for an early metal's d and 0.7 for a metal's p."}, "notes": ["Our DFT code projects the states on free atoms' orbitals, made orthogonal by Löwdin's method, and our own script averages over energy, so counts and shares are approximate.", "A shell's centre is the mean energy of the middle 80% of its filled states, over all its element's atoms, and its marks are the means around their 10% and 90% points. Its count includes its share of the bonds, so a formally empty shell has one too.", "Energies are from the valence-band top, and states are counted down to −12 eV. A shell may have gaps between its marks, so its centre is a mean and needn't be a level. Weight in a distant band can pull a mark far out, and the centre too.", "The shares of the highest filled and the lowest empty state are means over any states that are degenerate with them. Those within 0.3 eV can differ, since a flatter band nearby can outweigh that state.", "The rest of the states lies in shells that aren't named, such as most elements' outer s, or in no orbital, as between the atoms. Most metals' empty p shells aren't projected on, so their neighbours' counts and shares take in part of that weight."], "caution": "The crystal's structure or ground state is in some doubt; see the notes after the results.", "structure": {"cell": {"a": 10.334, "b": 6.54, "c": 13.775, "beta": 124.98}, "sites": [["Rh", "4e", 0.0059, 0.109, 0.2394], ["C", "4e", 0.0889, 0.6024, 0.421], ["C", "4e", 0.2023, 0.1142, 0.2676], ["C", "4e", 0.3615, 0.6519, 0.3842], ["C", "4e", 0.3838, 0.594, 0.2368], ["C", "4e", 0.4716, 0.6404, 0.3564], ["O", "4e", 0.1497, 0.595, 0.5213], ["O", "4e", 0.3267, 0.1218, 0.2888], ["N", "4e", 0.2158, 0.6153, 0.2878], ["N", "4e", 0.2328, 0.58, 0.1996], ["H", "4e", 0.135, 0.5552, 0.1164], ["H", "4e", 0.3791, 0.6867, 0.4676], ["H", "4e", 0.4028, 0.166, 0.0854], ["H", "4e", 0.4167, 0.5697, 0.1764], ["Cl", "4e", 0.132, 0.1032, 0.4484]], "relaxed_in": "r²SCAN+rVV10", "starting_structure": "a measured one from the Crystallography Open Database"}, "values": {"filled_shells": {"Rh 4d": {"electrons_per_atom": 7.9, "centre_eV": -3.37, "lower_mark_eV": -8.3, "upper_mark_eV": -1.4}, "C 2p": {"electrons_per_atom": 2.5, "centre_eV": -6.69, "lower_mark_eV": -10.7, "upper_mark_eV": -2.6}, "O 2p": {"electrons_per_atom": 4.4, "centre_eV": -7.72, "lower_mark_eV": -10.4, "upper_mark_eV": -4.8}, "N 2p": {"electrons_per_atom": 3.4, "centre_eV": -7.17, "lower_mark_eV": -11.8, "upper_mark_eV": -2.7}, "H 1s": {"electrons_per_atom": 0.6, "centre_eV": -8.49, "lower_mark_eV": -11.8, "upper_mark_eV": -6.1}, "Cl 3p": {"electrons_per_atom": 5.6, "centre_eV": -3.4, "lower_mark_eV": -4.4, "upper_mark_eV": -2.1}}, "shares_within_0.3_eV_of_the_valence_band_top_percent": {"Rh 4d": 78, "Cl 3p": 4, "C 2p": 3, "N 2p": 1, "O 2p": 1, "the rest": 13}, "shares_within_0.3_eV_of_the_conduction_band_bottom_percent": {"C 2p": 49, "O 2p": 14, "Rh 4d": 12, "Cl 3p": 4, "N 2p": 3, "the rest": 16}, "shares_of_the_highest_filled_state_percent": {"Rh 4d": 80, "Cl 3p": 3, "C 2p": 2, "N 2p": 2, "O 2p": 1, "the rest": 13}, "shares_of_the_lowest_empty_state_percent": {"C 2p": 50, "O 2p": 14, "Rh 4d": 10, "Cl 3p": 4, "N 2p": 4, "the rest": 18}}, "ground_state": {"method": "r²SCAN+rVV10", "program": "our DFT code", "energy_above_hull_meV_per_atom": 238, "magnetic_order": "none"}, "notes_on_the_results": {"notes": ["What a shell has below the lowest energy that is counted, as in the 2s bands of N, O and F, is left out, so its count can be short. That limit may run through a band here, so the marks and centres of C 2p, O 2p, N 2p and H 1s may depend on it.", "The remaining notes are on the crystal's structure and ground state.", "In our tests on crystals of molecules, so narrow a gap in r²SCAN+rVV10 was typically 25 to 40% narrower than HSE06's."]}, "run_times": {"this_property": ["Our DFT code, r²SCAN+rVV10 single point with density of states (60 atoms, 36 k-points, 270-point k-mesh for the density of states): 3.2 min on 16 vCPUs (Intel Xeon)."]}}